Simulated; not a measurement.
{"molecule": "Mo(iPr)Cl5", "what": "How pentachloro(isopropyl)molybdenum ionises, takes up an electron and breaks into ions, in the gas", "formula": "C3H7Cl5Mo", "ligands": {"iPr": "isopropyl"}, "about": "Each species is calculated as one molecule in vacuum, in its lowest form found. Molecules are chosen to fill series, and some have never been made.", "note": "Mo(iPr)Cl5 has 1 further Mo–H contact at a bonding distance (2.03 Å).", "series": ["The ions of MoCl5X, in the gas", "Ions by the loss of X from MoCl5X, in the gas", "Ions by the loss of Cl from MoCl5X, in the gas"], "method": {"program": "PySCF 2.15.1, with density fitting. Our own code converges most of its orbitals, by direct minimisation, moves the atoms, and does some of its sums in a faster order.", "structures": "Relaxed in ωB97X-D3(BJ) and def2-TZVP (def2-SVP on C and H past 12 atoms), with core potentials beyond Kr, and with diffuse s and p functions for an anion. Differences of its forces gave the harmonic vibrations. Hirshfeld's charges and spins rest on spherical, spin-restricted Hartree–Fock atoms in their ground configurations, with fractional fillings.", "search": "A neutral's shapes, conformers and spins were searched with the learned potential OrbMol-v2, and then with DFT. Each ion was relaxed in its likely spins, first in def2-SVP, from the neutral's structure, from forms that the potential proposed and, with up to 8 atoms, from stretched and bent ones. It's the lowest form that any start reached, even if its bonds changed. Other isomers weren't searched for, and may lie lower.", "energies": "Differences of single points on those structures, with all electrons and scalar relativity (X2C), in x2c-TZVPPall with diffuse s, p and d functions (on H, x2c-TZVPall with a diffuse s). Each electronic state is the lowest found in ωB97X-D3(BJ), and the other methods start from it. Open shells are unrestricted, and so is a singlet where that was found to lower it. The main method is ωB97M-V, whose VV10 term is added after convergence, and B2GP-PLYP is a double hybrid. Each species has the spin that is lowest in ωB97M-V, unless all three other functionals put another lower. PBE0, and r²SCAN more so, tend to spread a hole or an extra electron too widely, which makes such ions too stable. An anion counts only if it holds its electron, in ωB97M-V and at its own structure, since the energy of one that doesn't depends on the basis.", "shared_terms": "Every method's value includes the same spin–orbit shift, from two-component X2C with Boettger's screening, in a split-valence basis, with 30% exact and 70% non-collinear Slater exchange, whose spin part is scaled where a transition metal's spin would otherwise change. In tests that scaling itself lowered a state by up to 0.14 eV (2% of an ionisation energy), and which states had it isn't recorded. The shift can also miss much of a degenerate level's lowering, which matters most in small radicals of heavy metals. Adiabatic values and thresholds are for 0 K, with the same unscaled zero-point energies. Vertical ones have none. An affinity is positive where the anion lies below the neutral.", "neutrals_whose_search_was_refined_in_PBE0-D3(BJ)_in_dft": ["Mo(iPr)Cl5", "MoCl5", "iPr"]}, "checks_against_measurements": ["On 24 measured vertical ionisation energies of transition metals' compounds (d⁰ and d¹⁰ halides and oxides, metallocenes and two carbonyls), ωB97M-V is off by a mean of 0.22 eV (2.3%), which passes the limit of 5% that was set beforehand, as do its trends. It had no case like this one, so this counts as unchecked.", "On 23 measured adiabatic ionisation energies of transition metals' compounds (small oxides, carbonyls, Cp compounds and three monofluorides), ωB97M-V is off by a mean of 0.22 eV (2.9%), which passes the limit of 5% that was set beforehand, as do its trends. It had no case like this one, so this counts as unchecked.", "On 36 measured adiabatic electron affinities of transition metals' compounds (mostly oxides and carbonyls, with only two halides), ωB97M-V is off by a mean of 0.20 eV (9.8%), which passes the limit of 12% that was set beforehand, as do its trends. It had no case like this one, so this counts as unchecked.", "On 14 measured vertical detachment energies (two thirds of them of metal halides' closed-shell anions), ωB97M-V is off by a mean of 0.13 eV (2.7%), but that is too few to judge. It gave no value for 1 more. Its mean signed error is -2.0%, and its largest is 0.22 eV. Its differences between related molecules are 17% off, and 5 of the 5 that are clearly not zero have the right sign. The other methods' mean errors are PBE0-D3(BJ) 11.1% on 14, r²SCAN-D4 15.0% on 14, B2GP-PLYP-D3(BJ) 5.4% on 14, CCSD(T) 1.2% on 14.", "On 16 measured thresholds of dissociative ionisation (of halomethanes, three hydrides and three carbonyls), ωB97M-V is off by a mean of 0.25 eV (2.1%), which passes the limit of 3% that was set beforehand, as do its trends. It had no case like this one, so this counts as unchecked.", "Vertical affinities and the other thresholds have no check of their own."], "check_of_the_search": "120 of these molecules, of up to 25 atoms, were drawn at random and calculated again from other starts, with twice the search. Of 63 main-group ones, 59 kept their ionisation energies and adiabatic affinity within 0.05 eV (about 0.5% of an ionisation energy), and in 1 a value changed by over 0.2 eV or only one search found the ion. Of 57 with a transition metal, 54 kept their ionisation energies and adiabatic affinity within 0.05 eV (about 0.5% of an ionisation energy), and in none a value changed by over 0.2 eV or only one search found the ion.", "check_in_a_second_code": "Psi4 1.11 repeated ωB97M-V's single points for 56 small molecules drawn at random, from its own first guess and with no search for the electronic state. Of 99 adiabatic ionisation energies and affinities, 88 agree within 0.02 eV (about 0.2% of an ionisation energy, or 1% of an affinity), and 9 differ by over 0.1 eV. In 8 of those Psi4's total energies are the higher, as they would be if it stopped in a higher state. The median difference is 0.3 meV. ", "doubts": ["Some of these results are doubtful; see the notes after them."], "ionisation": {"vertical_ionisation_energy": {"eV": {"ωB97M-V": 9.6, "PBE0-D3(BJ)": 9.24, "r²SCAN-D4": 8.98, "B2GP-PLYP-D3(BJ)": 9.52}, "agreement": "They agree on its sign, and span 0.62 eV (6% of ωB97M-V's).", "of_which_eV": {"spin–orbit": 0.0}}, "adiabatic_ionisation_energy": {"the_ion_is": "rearranged", "eV": {"ωB97M-V": 6.57, "PBE0-D3(BJ)": 6.58, "r²SCAN-D4": 6.76, "B2GP-PLYP-D3(BJ)": 6.79}, "agreement": "They agree on its sign, and span 0.22 eV (3% of ωB97M-V's).", "of_which_eV": {"zero-point": 0.02, "spin–orbit": -0.01}}, "the_ion's_relaxation_from_the_neutral's_structure_in_ωB97M-V_eV": -3.05, "the_orbital_that_is_emptied_in_ωB97M-V": {"percent_on": {"Cl 3p": 54, "Mo 4d": 23, "C 2p": 17}, "rms_radius_Å": 2.1, "without_that_electron_it_is_a": "doublet"}, "notes": ["Mo(iPr)Cl5⁺ has 1 stretched or broken Mo–C bond (3.73 Å), 1 stretched or broken Mo–H bond (3.34 Å) and 1 new C–Cl contact at a bonding distance (1.86 Å).", "A spectrum is unlikely to show the adiabatic value, since that form is so unlike the neutral, and a barrier may lie between them.", "In the search's def2-SVP, the lowest form with the neutral's bonds is a doublet 2.8 eV higher, which may not be a minimum."]}, "attachment": {"vertical_electron_affinity": {"eV": {"ωB97M-V": 3.94, "PBE0-D3(BJ)": 3.69, "r²SCAN-D4": 3.42, "B2GP-PLYP-D3(BJ)": 3.36}, "agreement": "They agree on its sign, and span 0.58 eV (15% of ωB97M-V's).", "of_which_eV": {"spin–orbit": 0.01}}, "adiabatic_electron_affinity": {"eV": {"ωB97M-V": 4.24, "PBE0-D3(BJ)": 3.96, "r²SCAN-D4": 3.77, "B2GP-PLYP-D3(BJ)": 3.71}, "agreement": "They agree on its sign, and span 0.53 eV (13% of ωB97M-V's).", "of_which_eV": {"zero-point": 0.03, "spin–orbit": 0.01}}, "anion's_vertical_detachment_energy": {"eV": {"ωB97M-V": 4.5, "PBE0-D3(BJ)": 4.19, "r²SCAN-D4": 3.89, "B2GP-PLYP-D3(BJ)": 3.9}, "agreement": "They agree on its sign, and span 0.61 eV (14% of ωB97M-V's).", "of_which_eV": {"spin–orbit": 0.01}}, "the_ion's_relaxation_from_the_neutral's_structure_in_ωB97M-V_eV": -0.27, "the_extra_electron's_orbital_in_the_relaxed_anion_in_ωB97M-V": {"percent_on": {"Mo 4d": 64, "Cl 3p": 33}, "rms_radius_Å": 1.7, "without_that_electron_it_is_a": "singlet"}}, "breaking": {"a_threshold_is": "The least energy that an electron has to bring, for two parts at rest in their lowest forms. An ion can appear later than that, since no barrier or rate of breaking is calculated, and attachment happens only at the molecule's resonances, which aren't calculated either. A negative threshold means that the step gives out energy. To break a bond into neutrals or an ion pair, an electron usually has to excite the molecule first, which can take several eV more than the energy given. Only the breaks that are listed were calculated, and another, such as one within a ligand or the loss of H2 or HX, may need less.", "breaks": [{"parts": [{"species": "MoCl5", "name": "molybdenum pentachloride", "spins": {"MoCl5": "doublet", "MoCl5⁺": "singlet", "MoCl5⁻": "triplet"}, "in_ωB97M-V_eV": {"adiabatic ionisation energy": 9.47, "adiabatic electron affinity": 4.39}}, {"species": "iPr", "name": "isopropyl radical", "spins": {"iPr": "doublet", "iPr⁺": "singlet", "iPr⁻": "singlet"}, "in_ωB97M-V_eV": {"adiabatic ionisation energy": 7.24, "adiabatic electron affinity": -0.29}}], "thresholds": [{"bond dissociation energy at 0 K": "Mo(iPr)Cl5 → MoCl5 + iPr", "eV": {"ωB97M-V": 0.45, "PBE0-D3(BJ)": 0.42, "r²SCAN-D4": 0.45, "B2GP-PLYP-D3(BJ)": 0.69}, "agreement": "They agree on its sign, and span 0.27 eV (60% of ωB97M-V's).", "of_which_eV": {"zero-point": -0.17, "spin–orbit": -0.02}}, {"dissociative ionisation": "e⁻ + Mo(iPr)Cl5 → MoCl5⁺ + iPr + 2 e⁻", "eV": {"ωB97M-V": 9.92, "PBE0-D3(BJ)": 9.59, "r²SCAN-D4": 9.33, "B2GP-PLYP-D3(BJ)": 9.57}, "agreement": "They agree on its sign, and span 0.59 eV (6% of ωB97M-V's).", "of_which_eV": {"zero-point": -0.16, "spin–orbit": 0.0}, "dissociation_energy_of_Mo(iPr)Cl5⁺_into_these_in_ωB97M-V_eV": 3.35}, {"dissociative ionisation": "e⁻ + Mo(iPr)Cl5 → MoCl5 + iPr⁺ + 2 e⁻", "eV": {"ωB97M-V": 7.69, "PBE0-D3(BJ)": 7.8, "r²SCAN-D4": 7.87, "B2GP-PLYP-D3(BJ)": 8.02}, "agreement": "They agree on its sign, and span 0.33 eV (4% of ωB97M-V's).", "of_which_eV": {"zero-point": -0.16, "spin–orbit": -0.02}, "dissociation_energy_of_Mo(iPr)Cl5⁺_into_these_in_ωB97M-V_eV": 1.13}, {"dissociative attachment": "e⁻ + Mo(iPr)Cl5 → MoCl5⁻ + iPr", "eV": {"ωB97M-V": -3.94, "PBE0-D3(BJ)": -3.67, "r²SCAN-D4": -3.44, "B2GP-PLYP-D3(BJ)": -3.29}, "agreement": "They agree on its sign, and span 0.65 eV (16% of ωB97M-V's).", "of_which_eV": {"zero-point": -0.19, "spin–orbit": 0.0}, "dissociation_energy_of_Mo(iPr)Cl5⁻_into_these_in_ωB97M-V_eV": 0.3}, {"dissociative attachment": "e⁻ + Mo(iPr)Cl5 → MoCl5 + iPr⁻", "eV": {"ωB97M-V": 0.74, "PBE0-D3(BJ)": 0.83, "r²SCAN-D4": 0.87, "B2GP-PLYP-D3(BJ)": 1.04}, "agreement": "They agree on its sign, and span 0.30 eV (41% of ωB97M-V's).", "of_which_eV": {"zero-point": -0.22, "spin–orbit": -0.02}, "dissociation_energy_of_Mo(iPr)Cl5⁻_into_these_in_ωB97M-V_eV": 4.98}, {"ion pair": "e⁻ + Mo(iPr)Cl5 → MoCl5⁻ + iPr⁺ + e⁻", "eV": {"ωB97M-V": 3.3, "PBE0-D3(BJ)": 3.7, "r²SCAN-D4": 3.99, "B2GP-PLYP-D3(BJ)": 4.04}, "agreement": "They agree on its sign, and span 0.74 eV (22% of ωB97M-V's).", "of_which_eV": {"zero-point": -0.18, "spin–orbit": 0.0}}]}, {"parts": [{"species": "Mo(iPr)Cl4", "name": "tetrachloro(isopropyl)molybdenum", "spins": {"Mo(iPr)Cl4": "doublet", "Mo(iPr)Cl4⁺": "triplet", "Mo(iPr)Cl4⁻": "triplet"}, "in_ωB97M-V_eV": {"adiabatic ionisation energy, to Mo(iPr)Cl4⁺ (rearranged)": 7.42, "adiabatic electron affinity": 3.77}, "notes": ["Mo(iPr)Cl4⁺ has 1 stretched or broken Mo–C bond (3.50 Å) and 1 new C–Cl contact at a bonding distance (1.92 Å).", "In the search's def2-SVP, the lowest form with the neutral's bonds is a singlet 1.2 eV higher, which may not be a minimum."]}, {"species": "Cl", "name": "chlorine atom", "spins": {"Cl": "doublet", "Cl⁺": "triplet", "Cl⁻": "singlet"}, "in_ωB97M-V_eV": {"adiabatic ionisation energy": 12.99, "adiabatic electron affinity": 3.59}}], "thresholds": [{"bond dissociation energy at 0 K": "Mo(iPr)Cl5 → Mo(iPr)Cl4 + Cl", "eV": {"ωB97M-V": 1.36, "PBE0-D3(BJ)": 1.48, "r²SCAN-D4": 1.73, "B2GP-PLYP-D3(BJ)": 1.69}, "agreement": "They agree on its sign, and span 0.37 eV (27% of ωB97M-V's).", "of_which_eV": {"zero-point": -0.06, "spin–orbit": -0.05}}, {"dissociative ionisation": "e⁻ + Mo(iPr)Cl5 → Mo(iPr)Cl4⁺ (rearranged) + Cl + 2 e⁻", "eV": {"ωB97M-V": 8.79, "PBE0-D3(BJ)": 8.97, "r²SCAN-D4": 9.35, "B2GP-PLYP-D3(BJ)": 9.37}, "agreement": "They agree on its sign, and span 0.58 eV (7% of ωB97M-V's).", "of_which_eV": {"zero-point": -0.04, "spin–orbit": -0.04}, "dissociation_energy_of_Mo(iPr)Cl5⁺_into_these_in_ωB97M-V_eV": 2.22}, {"dissociative ionisation": "e⁻ + Mo(iPr)Cl5 → Mo(iPr)Cl4 + Cl⁺ + 2 e⁻", "eV": {"ωB97M-V": 14.35, "PBE0-D3(BJ)": 14.46, "r²SCAN-D4": 14.76, "B2GP-PLYP-D3(BJ)": 14.58}, "agreement": "They agree on its sign, and span 0.41 eV (3% of ωB97M-V's).", "of_which_eV": {"zero-point": -0.06, "spin–orbit": -0.02}, "dissociation_energy_of_Mo(iPr)Cl5⁺_into_these_in_ωB97M-V_eV": 7.78}, {"dissociative attachment": "e⁻ + Mo(iPr)Cl5 → Mo(iPr)Cl4⁻ + Cl", "eV": {"ωB97M-V": -2.4, "PBE0-D3(BJ)": -2.03, "r²SCAN-D4": -1.61, "B2GP-PLYP-D3(BJ)": -1.76}, "agreement": "They agree on its sign, and span 0.79 eV (33% of ωB97M-V's).", "of_which_eV": {"zero-point": -0.09, "spin–orbit": -0.04}, "dissociation_energy_of_Mo(iPr)Cl5⁻_into_these_in_ωB97M-V_eV": 1.84}, {"dissociative attachment": "e⁻ + Mo(iPr)Cl5 → Mo(iPr)Cl4 + Cl⁻", "eV": {"ωB97M-V": -2.22, "PBE0-D3(BJ)": -2.04, "r²SCAN-D4": -1.84, "B2GP-PLYP-D3(BJ)": -1.82}, "agreement": "They agree on its sign, and span 0.40 eV (18% of ωB97M-V's).", "of_which_eV": {"zero-point": -0.06, "spin–orbit": -0.01}, "dissociation_energy_of_Mo(iPr)Cl5⁻_into_these_in_ωB97M-V_eV": 2.02}, {"ion pair": "e⁻ + Mo(iPr)Cl5 → Mo(iPr)Cl4⁺ (rearranged) + Cl⁻ + e⁻", "eV": {"ωB97M-V": 5.2, "PBE0-D3(BJ)": 5.45, "r²SCAN-D4": 5.78, "B2GP-PLYP-D3(BJ)": 5.86}, "agreement": "They agree on its sign, and span 0.66 eV (13% of ωB97M-V's).", "of_which_eV": {"zero-point": -0.04, "spin–orbit": 0.0}}]}], "notes": ["In ωB97M-V the lowest dissociative ionisation here is e⁻ + Mo(iPr)Cl5 → MoCl5 + iPr⁺ + 2 e⁻, at 7.69 eV. It's the lowest in the other methods too.", "In ωB97M-V the lowest dissociative attachment here is e⁻ + Mo(iPr)Cl5 → MoCl5⁻ + iPr, at -3.94 eV. It's the lowest in the other methods too."]}, "structures": [{"species": "Mo(iPr)Cl5", "spin": "singlet", "in_ωB97X-D3(BJ)": {"parts": [{"part": "Mo", "count": 1, "Hirshfeld_charge_e": 0.65}, {"part": "iPr", "count": 1, "distances_Å": {"Mo–C": 2.243}, "Hirshfeld_charge_e": 0.13}, {"part": "Cl", "count": 1, "distances_Å": {"Mo–Cl": 2.358}, "Hirshfeld_charge_e": -0.2}, {"part": "Cl", "count": 1, "distances_Å": {"Mo–Cl": 2.267}, "Hirshfeld_charge_e": -0.12}, {"part": "Cl", "count": 1, "distances_Å": {"Mo–Cl": 2.355}, "Hirshfeld_charge_e": -0.23}, {"part": "Cl", "count": 1, "distances_Å": {"Mo–Cl": 2.246}, "Hirshfeld_charge_e": -0.13}, {"part": "Cl", "count": 1, "distances_Å": {"Mo–Cl": 2.249}, "Hirshfeld_charge_e": -0.1}], "angles_degrees": {"C–Mo–Cl": [73, 83, 124, 151], "Cl–Mo–Cl": [79, 84, 87, 89, 91, 97, 98, 103, 159, 162]}, "zero_point_energy_eV": 2.769, "atoms_Å": "Mo 0.000 0.000 0.000; C -2.356 -1.238 -1.986; C -0.883 -1.203 -1.674; C 0.000 -0.333 -2.493; H -2.497 -1.916 -2.846; H -2.756 -0.252 -2.255; H -2.926 -1.648 -1.143; H -0.484 -2.203 -1.491; H -0.558 0.329 -3.169; H 0.814 -0.886 -2.983; H 0.613 0.423 -1.893; Cl -1.369 -1.649 0.985; Cl 1.703 -1.479 -0.225; Cl 1.602 1.703 -0.284; Cl 0.120 0.563 2.171; Cl -1.612 1.456 -0.581"}}, {"species": "Mo(iPr)Cl5⁺", "spin": "doublet", "⟨S²⟩_in_ωB97M-V": 0.76, "starts_relaxed": {"by the learned potential": 22, "by DFT": 3}, "in_ωB97X-D3(BJ)": {"parts": [{"part": "Mo", "count": 1, "Hirshfeld_charge_e": 0.69, "Hirshfeld_spin": 0.77}, {"part": "iPr", "count": 1, "distances_Å": {"Mo–C": 3.734}, "Hirshfeld_charge_e": 0.27, "Hirshfeld_spin": 0.0}, {"part": "Cl", "count": 1, "distances_Å": {"Mo–Cl": 2.58}, "Hirshfeld_charge_e": 0.06, "Hirshfeld_spin": 0.01}, {"part": "Cl", "count": 1, "distances_Å": {"Mo–Cl": 2.19}, "Hirshfeld_charge_e": -0.01, "Hirshfeld_spin": 0.04}, {"part": "Cl", "count": 2, "distances_Å": {"Mo–Cl": 2.189}, "Hirshfeld_charge_e": -0.02, "Hirshfeld_spin": 0.09}, {"part": "Cl", "count": 1, "distances_Å": {"Mo–Cl": 2.172}, "Hirshfeld_charge_e": 0.01, "Hirshfeld_spin": 0.01}], "angles_degrees": {"C–Mo–Cl": [27, 65, 84, 107, 155], "Cl–Mo–Cl": [81, 85, 86, 95, 96, 97, 116, 125, 176]}, "zero_point_energy_eV": 2.794, "atoms_Å": "Mo 0.000 0.000 0.000; C -3.327 -3.082 -2.228; C -2.060 -2.747 -1.466; C -0.776 -3.200 -2.126; H -3.410 -4.179 -2.279; H -3.291 -2.690 -3.256; H -4.222 -2.694 -1.722; H -2.123 -3.075 -0.420; H -0.662 -2.759 -3.128; H -0.822 -4.295 -2.238; H 0.112 -2.969 -1.521; Cl -2.049 -0.896 -1.286; Cl -0.344 -1.712 1.321; Cl 1.647 0.831 1.180; Cl -1.337 1.705 0.276; Cl 1.049 -0.079 -1.900"}}, {"species": "Mo(iPr)Cl5⁻", "spin": "doublet", "⟨S²⟩_in_ωB97M-V": 0.76, "starts_relaxed": {"by the learned potential": 22, "by DFT": 2}, "in_ωB97X-D3(BJ)": {"parts": [{"part": "Mo", "count": 1, "Hirshfeld_charge_e": 0.58, "Hirshfeld_spin": 0.84}, {"part": "iPr", "count": 1, "distances_Å": {"Mo–C": 2.164}, "Hirshfeld_charge_e": -0.14, "Hirshfeld_spin": -0.03}, {"part": "Cl", "count": 1, "distances_Å": {"Mo–Cl": 2.424}, "Hirshfeld_charge_e": -0.3, "Hirshfeld_spin": 0.02}, {"part": "Cl", "count": 1, "distances_Å": {"Mo–Cl": 2.344}, "Hirshfeld_charge_e": -0.28, "Hirshfeld_spin": 0.06}, {"part": "Cl", "count": 1, "distances_Å": {"Mo–Cl": 2.397}, "Hirshfeld_charge_e": -0.31, "Hirshfeld_spin": 0.0}, {"part": "Cl", "count": 1, "distances_Å": {"Mo–Cl": 2.338}, "Hirshfeld_charge_e": -0.31, "Hirshfeld_spin": 0.05}, {"part": "Cl", "count": 1, "distances_Å": {"Mo–Cl": 2.329}, "Hirshfeld_charge_e": -0.24, "Hirshfeld_spin": 0.06}], "angles_degrees": {"C–Mo–Cl": [75, 86, 123, 153], "Cl–Mo–Cl": [78, 84, 90, 91, 92, 94, 95, 162, 170]}, "zero_point_energy_eV": 2.737, "atoms_Å": "Mo 0.000 0.000 0.000; C -2.325 -1.225 -1.949; C -0.853 -1.179 -1.602; C 0.027 -0.317 -2.446; H -2.470 -1.871 -2.835; H -2.721 -0.225 -2.174; H -2.897 -1.650 -1.113; H -0.449 -2.182 -1.439; H -0.535 0.324 -3.139; H 0.848 -0.862 -2.933; H 0.616 0.457 -1.851; Cl -1.448 -1.614 1.084; Cl 1.739 -1.572 -0.015; Cl 1.586 1.762 -0.355; Cl 0.251 0.581 2.251; Cl -1.759 1.483 -0.361"}}], "notes_on_the_results": {"doubts": ["ωB97M-V lies 0.40 eV outside the other functionals' range for e⁻ + Mo(iPr)Cl5 → MoCl5⁻ + iPr⁺ + e⁻ (and over 0.3 eV for the anion's vertical detachment energy and 2 more thresholds), so the main value is unsure. In smaller compounds of transition metals where it did so, CCSD(T) usually lay towards the others.", "In the reference determinant of B2GP-PLYP-D3(BJ), Mo(iPr)Cl5⁻ at the neutral's structure is a mixture of spins (⟨S²⟩ is 0.96, against 0.75 for a pure doublet), which makes B2GP-PLYP-D3(BJ) less sure."]}, "run_times": ["ωB97X-D3(BJ) relaxations of a neutral species, with its vibrations, and its single points in four functionals and with spin–orbit coupling, and its ions at that structure, its Hartree–Fock orbitals and its dipole in small fields, in PySCF (16 atoms): 1,936 s on 16 vCPUs (Intel Xeon).", "search over the ions' shapes, conformers and spins, with the learned potential OrbMol-v2, 4 runs (6 to 16 atoms): 33 to 140 s each on 4 vCPUs (AMD EPYC).", "ωB97X-D3(BJ) relaxations of a cation, with its vibrations, and its single points in four functionals and with spin–orbit coupling, in PySCF (16 atoms): 2,128 s on 16 vCPUs (AMD EPYC).", "ωB97X-D3(BJ) relaxations of an anion, with its vibrations, and its single points in four functionals and with spin–orbit coupling, in PySCF (16 atoms): 2,244 s on 16 vCPUs (AMD EPYC).", "ωB97X-D3(BJ) relaxations of a neutral species, with its vibrations, and its single points in four functionals and with spin–orbit coupling, and its ions at that structure, its Hartree–Fock orbitals and its dipole in small fields, in PySCF, 2 runs (6 to 15 atoms): 1,375 to 2,534 s each on 8 vCPUs (Intel Xeon).", "ωB97X-D3(BJ) relaxations of a cation, with its vibrations, and its single points in four functionals and with spin–orbit coupling, in PySCF, 2 runs (6 to 15 atoms): 2,160 to 3,291 s each on 8 vCPUs (AMD EPYC).", "ωB97X-D3(BJ) relaxations of an anion, with its vibrations, and its single points in four functionals and with spin–orbit coupling, in PySCF, 2 runs (6 to 15 atoms): 1,969 to 3,328 s each on 8 vCPUs (AMD EPYC).", "ωB97X-D3(BJ) relaxations of a neutral species, with its vibrations, and its single points in four functionals and with spin–orbit coupling, and its ions at that structure, its Hartree–Fock orbitals and its dipole in small fields, in PySCF, 2 runs (1 to 10 atoms): 20 to 272 s each on 4 vCPUs (AMD EPYC).", "ωB97X-D3(BJ) relaxations of a cation, with its vibrations, and its single points in four functionals and with spin–orbit coupling, in PySCF, 2 runs (1 to 10 atoms): 14 to 163 s each on 4 vCPUs (AMD EPYC).", "ωB97X-D3(BJ) relaxations of an anion, with its vibrations, and its single points in four functionals and with spin–orbit coupling, in PySCF, 2 runs (1 to 10 atoms): 13 to 250 s each on 4 vCPUs (AMD EPYC).", "search over shapes, conformers and spins, with the learned potential OrbMol-v2 (15 atoms): 50 s on 4 vCPUs (AMD EPYC)."]}